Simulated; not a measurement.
{"material": "amorphous Sc₀.₆Al₀.₄O₁.₅ on AlGaAs₂", "family": "amorphous insulators on silicon, germanium and other cubic channels", "design": {"channel": "AlGaAs2", "host": "Sc", "guest": "Al", "share": 0.4, "nitrogen": 0}, "what": "one cell of amorphous Sc₀.₆Al₀.₄O₁.₅", "formula": "Al18Sc28O69", "method": "Quenched from the melt with the learned potential PET-MAD, which also gave the vibrations, and relaxed with its cell in r²SCAN (our DFT code). The gap with vibrations is from one snapshot, so its difference from the gap at rest is noisy. A gap is at Γ. It passes over one filled level for every 20 anions, and up to as many empty ones that are spread over fewer than ten atoms. The number of empty levels that are passed over is 1 in r²SCAN, 0 in HSE06, and in dielectric-dependent PBE0 0 at rest and 0 in the snapshot. So those four gaps may not all end on the same level. With no empty level passed over in each, and the same filled ones, the gaps would be 4.39, 5.64, 6.71 and 6.52 eV. Our DFT code is version 0.2.0, and VASP is version 6.6.1, in our patched build r10. PET-MAD gives forces in two ways, as the gradient of its energy and by a quicker direct prediction, which needn't agree with it. This cell was quenched with the gradient, and the glasses in the method's own check against measurements with the direct forces. The optical permittivity is from r²SCAN in VASP.", "check_against_measurements": {"summary": "This method failed its check, against internal photoemission from one group on 12 channels and photoemission from seven groups on silicon. Between channels, a change in the insulator's conduction edge over the channel's valence edge was 0.68 eV off (root mean square), where 0.5 was allowed and predicting no change gives 0.70. A change of insulator was 0.69 eV off for electrons, against 0.64, and 0.87 for holes, against 0.92. Without silica, both were about twice as far off as predicting no change. Against internal photoemission, the conduction edges of insulators other than silica lay 0.5 eV too low on silicon, on average, and 0.5 eV too high on germanium. Barriers for holes were 0.7 eV too high on average, and Al₂O₃'s and HfO₂'s on silicon 0.9 to 2.3 eV too high. Nine of the alloy channels weren't compared, SiGe among them. The channel's gap, which the barrier for electrons subtracts, is unchecked, as are the density, the permittivity and the bonds.", "properties": {}}, "caveats": ["By our own rule, a cell is partly crystallised if its cations' strongest Bragg peak is over half a perfect crystal's. Glassy ones have 0.15 to 0.4 of it, and some lie between.", "The hybrid's gaps of these glasses can miss those of real films by about 2 eV either way. Silica's is 9.9 eV against a measured 8.9 (Afanas'ev and Stesmans, 2000)."], "quench_ps": 14.1, "partly_crystallised": false, "density_g_cm3": 3.395, "optical_permittivity_zz": 3.559, "gap_ev": {"r2scan": 4.515, "hse06": 5.637, "dielectric_dependent_pbe0": 6.713, "dielectric_dependent_pbe0_with_vibrations": 6.515}, "cations": {"Al": {"anions_around": 4.611, "median_bond_angstrom": 1.811}, "Sc": {"anions_around": 5.786, "median_bond_angstrom": 2.089}}, "largest_force_left_ev_angstrom": 0.022, "structure_from_learned_potential": {"lattice_angstrom": [[11.191, 0.0, 0.0], [0.0, 11.191, 0.0], [0.0, 0.0, 11.191]], "sites_fractional": [["Sc", 0.8138, 0.9249, 0.4993], ["Al", 0.4126, 0.1923, 0.042], ["Al", 0.378, 0.3241, 0.7948], ["Al", 0.9441, 0.2752, 0.4156], ["Sc", 0.6202, 0.7014, 0.458], ["O", 0.724, 0.5496, 0.4457], ["O", 0.0929, 0.3877, 0.079], ["O", 0.5452, 0.062, 0.557], ["Sc", 0.2538, 0.9627, 0.0075], ["Sc", 0.8907, 0.0549, 0.0473], ["O", 0.4974, 0.8457, 0.4632], ["O", 0.217, 0.5644, 0.3162], ["Al", 0.2126, 0.4069, 0.3373], ["O", 0.3708, 0.8878, 0.7174], ["O", 0.3696, 0.4235, 0.6617], ["O", 0.8915, 0.1135, 0.4148], ["O", 0.5034, 0.2741, 0.1384], ["O", 0.3094, 0.0989, 0.125], ["O", 0.0234, 0.7177, 0.2707], ["Al", 0.7973, 0.527, 0.1], ["O", 0.9468, 0.9337, 0.8925], ["Sc", 0.912, 0.714, 0.9089], ["Al", 0.9513, 0.3429, 0.1545], ["Al", 0.7666, 0.1302, 0.3106], ["O", 0.3557, 0.8065, 0.2283], ["O", 0.6274, 0.8657, 0.1341], ["Sc", 0.121, 0.2656, 0.9254], ["O", 0.0423, 0.7171, 0.0414], ["O", 0.0033, 0.1854, 0.1074], ["Al", 0.0268, 0.8252, 0.1561], ["O", 0.6959, 0.8107, 0.5976], ["Sc", 0.8433, 0.5048, 0.6018], ["Sc", 0.0562, 0.0579, 0.4841], ["O", 0.2412, 0.8348, 0.4307], ["O", 0.8883, 0.9012, 0.1539], ["O", 0.2825, 0.37, 0.4699], ["O", 0.7653, 0.7811, 0.3647], ["Sc", 0.5366, 0.9038, 0.6535], ["O", 0.8685, 0.0151, 0.6725], ["Sc", 0.8577, 0.6189, 0.33], ["O", 0.6822, 0.457, 0.2041], ["Sc", 0.6864, 0.2757, 0.113], ["O", 0.7534, 0.8216, 0.8763], ["Sc", 0.1596, 0.1951, 0.2037], ["Sc", 0.6049, 0.9407, 0.9686], ["O", 0.5272, 0.7381, 0.7663], ["O", 0.6609, 0.5377, 0.7053], ["O", 0.6968, 0.2057, 0.7109], ["O", 0.4522, 0.5975, 0.5223], ["Sc", 0.1018, 0.5689, 0.1605], ["Sc", 0.236, 0.8669, 0.6117], ["O", 0.2272, 0.8268, 0.8936], ["O", 0.6222, 0.9884, 0.7832], ["O", 0.1702, 0.0872, 0.9189], ["O", 0.0482, 0.479, 0.6334], ["O", 0.8314, 0.3416, 0.5122], ["Sc", 0.6866, 0.3741, 0.396], ["Sc", 0.4873, 0.752, 0.131], ["O", 0.4877, 0.4279, 0.346], ["O", 0.4826, 0.4441, 0.8555], ["O", 0.0693, 0.3318, 0.3229], ["O", 0.4439, 0.8463, 0.9777], ["O", 0.0674, 0.6286, 0.843], ["O", 0.83, 0.373, 0.0478], ["O", 0.5307, 0.6647, 0.2984], ["Sc", 0.0703, 0.7378, 0.4432], ["O", 0.7615, 0.1133, 0.1543], ["O", 0.8847, 0.6632, 0.7172], ["Al", 0.0409, 0.6234, 0.691], ["Sc", 0.3614, 0.7025, 0.3777], ["Al", 0.5646, 0.2031, 0.6246], ["O", 0.7877, 0.5787, 0.944], ["O", 0.4762, 0.2071, 0.7558], ["O", 0.1426, 0.0099, 0.6351], ["O", 0.4274, 0.0603, 0.3349], ["O", 0.9836, 0.8904, 0.4671], ["O", 0.2145, 0.3036, 0.776], ["Al", 0.4279, 0.4328, 0.5076], ["Sc", 0.2819, 0.9619, 0.2865], ["Al", 0.3845, 0.7858, 0.8417], ["Sc", 0.3726, 0.4903, 0.9884], ["O", 0.9476, 0.6174, 0.4825], ["O", 0.847, 0.2924, 0.2832], ["O", 0.5486, 0.3246, 0.5279], ["Sc", 0.7208, 0.4265, 0.8557], ["O", 0.3323, 0.3031, 0.9606], ["O", 0.1621, 0.0848, 0.3451], ["O", 0.7533, 0.0671, 0.9273], ["O", 0.3333, 0.6317, 0.8477], ["O", 0.5084, 0.0918, 0.9667], ["O", 0.7819, 0.6739, 0.1629], ["O", 0.8509, 0.3939, 0.7468], ["Al", 0.1838, 0.6793, 0.93], ["Al", 0.5422, 0.5202, 0.2319], ["Al", 0.6139, 0.1552, 0.849], ["Sc", 0.4688, 0.5639, 0.7243], ["O", 0.6337, 0.2196, 0.3255], ["O", 0.0366, 0.2338, 0.5498], ["O", 0.9302, 0.5049, 0.1993], ["O", 0.9862, 0.1958, 0.8196], ["O", 0.6474, 0.285, 0.9371], ["O", 0.6959, 0.9971, 0.3735], ["O", 0.148, 0.9239, 0.1475], ["Al", 0.7588, 0.8226, 0.2083], ["Al", 0.7981, 0.9657, 0.81], ["O", 0.4872, 0.5699, 0.0944], ["O", 0.1366, 0.7232, 0.6184], ["Al", 0.5429, 0.9939, 0.4145], ["Sc", 0.0524, 0.0348, 0.7904], ["Sc", 0.1671, 0.3556, 0.616], ["Sc", 0.45, 0.2443, 0.3023], ["Sc", 0.7067, 0.7052, 0.7478], ["Sc", 0.8719, 0.2322, 0.6787], ["O", 0.2381, 0.5934, 0.05], ["O", 0.2892, 0.3131, 0.2384]]}, "structure_after_r2scan": {"lattice_angstrom": [[11.013, -0.201, 0.386], [-0.201, 11.108, 0.02], [0.386, 0.02, 11.405]], "sites_fractional": [["Sc", 0.8022, 0.9225, 0.4628], ["Al", 0.4134, 0.1961, 0.0426], ["Al", 0.3763, 0.3227, 0.7956], ["Al", 0.9371, 0.2714, 0.4245], ["Sc", 0.6086, 0.6962, 0.4517], ["O", 0.7151, 0.552, 0.4353], ["O", 0.1058, 0.3996, 0.0874], ["O", 0.5512, 0.0646, 0.5515], ["Sc", 0.2663, 0.9674, 0.0055], ["Sc", 0.8982, 0.0602, 0.04], ["O", 0.4864, 0.8451, 0.468], ["O", 0.2224, 0.5634, 0.3193], ["Al", 0.2134, 0.4051, 0.346], ["O", 0.3705, 0.8888, 0.7172], ["O", 0.3681, 0.4191, 0.6632], ["O", 0.8785, 0.1084, 0.4194], ["O", 0.5079, 0.2699, 0.1361], ["O", 0.3092, 0.1013, 0.1327], ["O", 0.0289, 0.7239, 0.2743], ["Al", 0.8062, 0.5201, 0.1], ["O", 0.9514, 0.9322, 0.8956], ["Sc", 0.9045, 0.7116, 0.9137], ["Al", 0.9581, 0.3429, 0.1639], ["Al", 0.7639, 0.134, 0.3047], ["O", 0.3579, 0.8046, 0.2293], ["O", 0.628, 0.8537, 0.1202], ["Sc", 0.1224, 0.2645, 0.9445], ["O", 0.0385, 0.7135, 0.0434], ["O", 0.0158, 0.188, 0.112], ["Al", 0.026, 0.8245, 0.1542], ["O", 0.6964, 0.8159, 0.5805], ["Sc", 0.8393, 0.5046, 0.5987], ["Sc", 0.0431, 0.0564, 0.5066], ["O", 0.2371, 0.8328, 0.4253], ["O", 0.891, 0.9057, 0.1498], ["O", 0.2782, 0.3714, 0.4759], ["O", 0.7608, 0.7818, 0.3498], ["Sc", 0.5415, 0.9089, 0.6524], ["O", 0.8964, 0.0336, 0.69], ["Sc", 0.8588, 0.6239, 0.3258], ["O", 0.6821, 0.4507, 0.1967], ["Sc", 0.692, 0.272, 0.098], ["O", 0.7522, 0.8207, 0.8694], ["Sc", 0.158, 0.1886, 0.2195], ["Sc", 0.6052, 0.9374, 0.9643], ["O", 0.5277, 0.7417, 0.7562], ["O", 0.6639, 0.549, 0.6951], ["O", 0.6991, 0.202, 0.7051], ["O", 0.4511, 0.5947, 0.5212], ["Sc", 0.1095, 0.572, 0.17], ["Sc", 0.2496, 0.8727, 0.6004], ["O", 0.2281, 0.83, 0.8985], ["O", 0.6273, 0.988, 0.7821], ["O", 0.1768, 0.0876, 0.9253], ["O", 0.0556, 0.4856, 0.6336], ["O", 0.8243, 0.3486, 0.5097], ["Sc", 0.6872, 0.3734, 0.3916], ["Sc", 0.4801, 0.7397, 0.122], ["O", 0.4878, 0.4202, 0.3487], ["O", 0.4855, 0.4483, 0.8482], ["O", 0.0682, 0.3289, 0.3319], ["O", 0.4446, 0.8362, 0.9726], ["O", 0.0651, 0.6279, 0.8479], ["O", 0.8488, 0.3664, 0.0557], ["O", 0.5276, 0.6597, 0.2909], ["Sc", 0.0646, 0.7419, 0.4502], ["O", 0.7669, 0.1187, 0.1499], ["O", 0.8894, 0.6681, 0.7209], ["Al", 0.0453, 0.6252, 0.6999], ["Sc", 0.3553, 0.6996, 0.3727], ["Al", 0.5705, 0.2057, 0.6217], ["O", 0.7832, 0.5683, 0.9495], ["O", 0.4751, 0.206, 0.7548], ["O", 0.1538, 0.0131, 0.6329], ["O", 0.4163, 0.0567, 0.3426], ["O", 0.9739, 0.8893, 0.4737], ["O", 0.211, 0.3038, 0.7862], ["Al", 0.4287, 0.4292, 0.508], ["Sc", 0.2729, 0.9567, 0.2849], ["Al", 0.3821, 0.7854, 0.8379], ["Sc", 0.3655, 0.493, 0.9855], ["O", 0.941, 0.6126, 0.4767], ["O", 0.8492, 0.2866, 0.2904], ["O", 0.5529, 0.3305, 0.5327], ["Sc", 0.7001, 0.4401, 0.8467], ["O", 0.3341, 0.3032, 0.963], ["O", 0.1497, 0.0762, 0.3556], ["O", 0.7545, 0.0651, 0.9299], ["O", 0.3283, 0.6285, 0.8432], ["O", 0.4982, 0.0877, 0.962], ["O", 0.7962, 0.6731, 0.1537], ["O", 0.8432, 0.4008, 0.7468], ["Al", 0.1755, 0.6833, 0.9373], ["Al", 0.54, 0.5119, 0.2287], ["Al", 0.6092, 0.1536, 0.8419], ["Sc", 0.4672, 0.5671, 0.717], ["O", 0.6265, 0.2151, 0.329], ["O", 0.0247, 0.2366, 0.5609], ["O", 0.9314, 0.5038, 0.2064], ["O", 0.9861, 0.1943, 0.8465], ["O", 0.6501, 0.2845, 0.9281], ["O", 0.6848, 0.9924, 0.35], ["O", 0.1539, 0.9213, 0.1462], ["Al", 0.7556, 0.819, 0.1955], ["Al", 0.8118, 0.9688, 0.8148], ["O", 0.4828, 0.5544, 0.095], ["O", 0.1358, 0.7321, 0.6179], ["Al", 0.534, 0.9947, 0.4127], ["Sc", 0.0668, 0.0392, 0.7958], ["Sc", 0.1681, 0.3577, 0.628], ["Sc", 0.4475, 0.2371, 0.2987], ["Sc", 0.7135, 0.7198, 0.7301], ["Sc", 0.88, 0.2319, 0.7022], ["O", 0.2472, 0.614, 0.0542], ["O", 0.2904, 0.3113, 0.2463]]}, "run_times": ["r²SCAN and HSE06 on the channel's crystal in our DFT code (8 atoms): 41 s on 16 vCPUs (AMD EPYC).", "melt and quench of the insulator on the channel with PET-MAD, 10 runs (245 atoms): 1,006 to 1,972 s each on 16 vCPUs (AMD EPYC).", "r²SCAN relaxation of the stack in our DFT code, 10 runs (245 atoms): 187 to 433 s each on 16 vCPUs (Intel Xeon).", "melt, quench and vibrations of the glass with PET-MAD, on its energy's gradient, 6 runs (115 atoms): 2,485 to 3,586 s each on 4 vCPUs (AMD EPYC, Intel Xeon).", "r²SCAN relaxation of the glass in our DFT code, 6 runs (115 atoms): 96 to 172 s each on 16 vCPUs (AMD EPYC, Intel Xeon).", "levels of the glass in our DFT code, once with HSE06 and twice with dielectric-dependent PBE0, 6 runs (115 atoms): 283 to 730 s each on 16 vCPUs (AMD EPYC, Intel Xeon)."]}